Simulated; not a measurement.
{"formula": "W2O3(PO4)2", "space_group": "Pnma", "property": "point defect", "of": {"defect": "interstitial Li"}, "method": {"name": "r²SCAN supercell at one k-point, searched from several starting structures in PBEsol, corrected for its size, and set against HSE06's band edges", "program": "VASP 6.6.1, with our DFT code for the band edges and the permittivity, and pydefect 0.10.1 for the correction", "known_error": "This sort of defect wasn't checked systematically, but donors' levels deeper than 0.1 eV were 0.4 eV from measured ones on average, and anion vacancies' 0.6 eV; formation energies were 0.5 eV off for Schottky and Frenkel pairs, nearly all in halides, and a like calculation of neutral oxygen vacancies was 0.8 eV off."}, "notes": ["Charges from +1 to −1 were calculated, in a supercell of 120 atoms whose images lie 10.2 Å apart. There, at one mean-value k-point, away from Γ, VASP relaxed seven defect structures with PBEsol, and then, with r²SCAN, the best at each charge that the defect held. A relaxation stops, often at its first step in the second functional, once it is predicted to gain under 4 meV more in the first or 8 meV in the second, and that gain is counted. One that runs out of steps may have up to 50 meV left. The size correction (after Kumagai and Oba) uses a static permittivity of 11.0 to 12.2 by axis.", "Only its likeliest places were calculated, so a lower one may have been missed. Only the nearest neighbours are listed, so longer bonds may be left out. In such a compound of W, HSE06's gap may be too wide as well as too narrow, and the levels' depths err with it. The edges' error also passes into the formation energies of charged states, and of those with a shallow or localised carrier.", "The remaining notes are on the crystal's structure and ground state.", "The gap in r²SCAN is typically 20 to 30% too narrow, by our tests."], "values": {"host_band_gap_eV": 3.96, "stable_charges": [1, 0], "further_charges_may_be_stable": true, "transition_levels": [{"charges": "+1/0", "above_valence_band_eV": 3.15, "below_conduction_band_eV": 0.81, "kind": "electron localised at the defect"}], "formation_energy_with_fermi_level_at_valence_band_top_eV": {"+1": -3.03, "0": 0.12}, "formation_energy_with_fermi_level_in_mid_gap_eV": -1.05, "growth_for_these_energies": {"favours_the_defect": "most", "chemical_potentials_from_elements_at_0_K_eV": {"Li": -3.37}, "in_equilibrium_with": ["solid LiPO₃ from the Materials Project", "solid W₂O₄(PO₄) from the Materials Project"]}, "unpaired_electrons": {"+1": 0, "0": 1}, "capture_of_a_carrier": {"charge_before": 0, "captures": "hole", "zero_phonon_line_eV": 3.15, "relaxation_energy_eV": 0.67, "mean_phonon_energy_meV": 112, "huang_rhys_factor": 6.0, "classical_barrier_to_nonradiative_capture_eV": 2.29, "emission_peak_if_radiative_eV": 2.48, "emission_width_at_300_K_eV": 0.65}}, "structure": {"cell": {"a": 15.841, "b": 6.256, "c": 8.019}, "sites": [["W", "4c", 0.0606, 0.25, 0.2356], ["W", "4c", 0.1975, 0.25, 0.597], ["P", "4c", 0.2449, 0.25, 0.003], ["P", "4c", 0.4153, 0.25, 0.5915], ["O", "4c", 0.1043, 0.25, 0.6985], ["O", "4c", 0.1525, 0.25, 0.0399], ["O", "4c", 0.157, 0.25, 0.376], ["O", "4c", 0.2617, 0.25, 0.8148], ["O", "4c", 0.3278, 0.25, 0.5176], ["O", "4c", 0.4813, 0.25, 0.453], ["O", "4c", 0.4881, 0.25, 0.1097], ["O", "8d", 0.0683, 0.5556, 0.206], ["O", "8d", 0.2095, 0.556, 0.5818]], "relaxed_in": "r²SCAN", "starting_structure": "a calculated one from the Materials Project"}, "ground_state": {"method": "r²SCAN", "program": "our DFT code", "energy_above_hull_meV_per_atom": 0, "magnetic_order": "none"}, "notes_on_the_results": {"notes": ["Aligned by the mean electrostatic potential, HSE06's valence-band top lies 0.78 eV below r²SCAN's, and its conduction-band bottom 0.39 eV above r²SCAN's, whose gap is 2.79 eV with the supercell's settings. These values leave out spin–orbit coupling, which hardly changes the ground state's gap. Unless it is said below, a deep level stays put while those edges move, so its depth changes by that edge's shift.", "At the level (+1/0) the electron is localised on and around one W (one with 6 O neighbours). Its energy is taken from the orbital that it fills, in the distorted cell with that orbital empty, since r²SCAN would spread it out, and moves with the conduction-band bottom from r²SCAN to HSE06. It isn't known whether the defect can turn negative, since no starting structure put a second electron into the first one's distortion.", "At a charge of +1, it has 4 O at 1.87 to 2.01 Å. At a charge of 0 the defect has the localised electron. 53% of its orbital is on one W, with 23% on another W nearby. The first W's 6 bonds to O, of 1.72 to 2.07 Å, lengthen by between 0.00 and 0.04 Å. Farther out, two O at 4.11 Å move most, by 0.08 Å outwards.", "From its element at 0 K, whatever else that would form, it costs 3.37 eV less.", "At a charge of 0 the defect can capture a hole from the valence-band top, which frees 3.15 eV. The atoms then move, by 1.4 amu^½ Å in mass-weighted distance, and give 0.67 eV to phonons, so the emission peaks at 2.48 eV. Of that relaxation, 0.24 eV is the correction for the cell's size, mostly for the ions' polarisation beyond it. The motion and its forces are only those within the cell. By the forces that set off that motion, the phonons' mean energy is 112 meV, and so the Huang–Rhys factor is 6.0. That makes the band 0.64 eV wide at half its height in the cold, and 0.65 eV at 300 K. The two states' parabolas cross 2.3 eV up, which is the classical barrier to capture without light. Any error in HSE06's gap passes into these energies. Stiff modes rule the phonons' mean energy, so the Huang–Rhys factor is a lower bound. The hole is taken from its band's edge, though by this method it first traps itself in this crystal, by 0.81 eV, which would lower the zero-phonon line by as much. In our tests in GaN, this method's emission peaks were 0.15 to 0.9 eV too low.", "By this method an electron also traps itself in the perfect crystal, by 0.49 eV, so no more than the rest of its depth binds it to the defect.", "O₂ is taken as no richer than at 1000 K and 1 bar, and all else is at 0 K. With the Fermi level less than 3.03 eV above the valence-band top its energy is below zero, so it would form until it had pushed the Fermi level back."]}, "run_times": {"this_property": ["Our DFT code, r²SCAN single point (60 atoms, 12 k-points): 30 s on 4 vCPUs (AMD EPYC).", "Our DFT code, HSE06 single point with band energies (60 atoms, 8 k-points, bands at 2 k-points): 3.2 min on 32 vCPUs (AMD EPYC).", "Our DFT code, r²SCAN single point with band energies (60 atoms, 30 k-points, bands at 4 k-points): 20 s on 16 vCPUs (AMD EPYC).", "Our DFT code, r²SCAN DFPT Γ-point phonons, permittivity and Born charges with their ground state (60 atoms, 12 k-points, further k-points of its own for the field's response): 6.3 min on 16 vCPUs (AMD EPYC).", "pydefect, finite-size charge corrections, 13 runs: 3 to 10 s each on 4 vCPUs (AMD EPYC), summing to 56 s.", "Its runs, timed or not, include those on the perfect crystal, and any on an element, but not those behind its hull of competing phases."]}}